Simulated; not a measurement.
{"formula": "CaLaPt5Ge2", "space_group": "P4/mmm", "property": "plasma frequency and Fermi velocity", "method": {"name": "r²SCAN", "program": "The DFT code and BoltzTraP2 26.3.1", "known_error": "In our tests on 28 metals, its plasma frequencies missed the measured ones by 13% in the median and were mostly too high, most of all in the magnets Fe and FeSn, at 1.7 and 2.6 times the measured."}, "notes": ["BoltzTraP2 interpolated the bands from 752 irreducible k-points. The sums over the Fermi surface are at 300 K, without spin–orbit coupling. The plasma frequency is Drude's, unscreened. All electrons are taken to have one mean free path λ, which isn't calculated. Correlations that make electrons heavier are left out."], "values": {"plasma_frequency_eV": 3.22, "rms_fermi_velocity_1e5_m_per_s": 4.59, "resistivity_times_mean_free_path_1e-16_ohm_m2": 24.5, "lowest_plasma_frequency_eV": 2.8, "highest_plasma_frequency_eV": 3.4, "resistivity_times_mean_free_path_along_best_axis_1e-16_ohm_m2": 21.6, "resistivity_times_mean_free_path_along_worst_axis_1e-16_ohm_m2": 33.5}, "structure": {"cell": {"a": 4.287, "c": 9.173}, "sites": [["Ca", "1a", 0, 0, 0], ["La", "1b", 0, 0, 0.5], ["Pt", "1d", 0.5, 0.5, 0.5], ["Pt", "4i", 0, 0.5, 0.2674], ["Ge", "2h", 0.5, 0.5, 0.1355]], "relaxed_in": "r²SCAN", "starting_structure": "a calculated one from the Alexandria database"}, "ground_state": {"method": "r²SCAN", "program": "dft", "energy_above_hull_meV_per_atom": 86, "magnetic_order": "none"}, "notes_on_the_results": {"notes": ["The plasma frequency is 3.40 eV in the ab plane and 2.80 along c, with a root mean square of 3.22. On their own k-mesh, these sums have 0.35 states per eV and atom at the Fermi level.", "The resistivity times λ is 21.6 × 10⁻¹⁶ Ω m² in the ab plane and 33.5 along c, with a harmonic mean of 24.5."]}, "run_times": {"this_property": ["r²SCAN single point with band energies (9 atoms, 294 k-points, bands at 56 k-points): 11 s on 4 vCPUs (AMD EPYC).", "r²SCAN single point with band energies, 6 runs (9 atoms, 294 k-points): from 9 s (bands at 126 k-points) to 20 s (bands at 320 k-points) on 16 vCPUs, summing to 94 s.", "BoltzTraP2, band interpolation and Boltzmann transport, 4 runs (9 atoms): from 5 s (4 bands, 56 irreducible k-points) to 10 s (5 bands, 752 irreducible k-points) on 4 vCPUs (Intel Xeon), summing to 27 s.", "Together these used 28 vCPU-minutes."]}}